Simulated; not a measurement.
{"formula": "Ti4VFe", "space_group": "C2/m", "property": "plasma frequency and Fermi velocity", "method": {"name": "r²SCAN", "program": "The DFT code and BoltzTraP2 26.3.1", "known_error": "In our tests on 28 metals, its plasma frequencies missed the measured ones by 13% in the median and were mostly too high, most of all in the magnets Fe and FeSn, at 1.7 and 2.6 times the measured."}, "notes": ["BoltzTraP2 interpolated the bands from 818 irreducible k-points. The sums over the Fermi surface are at 300 K, without spin–orbit coupling. The plasma frequency is Drude's, unscreened. All electrons are taken to have one mean free path λ, which isn't calculated. Correlations that make electrons heavier are left out.", "These are the figures of the magnetic order that is given, and can change much with that order.", "The remaining notes are on the crystal's structure and ground state.", "r²SCAN puts the magnetic metals Cr, Fe and Co too low in energy beside many of their compounds, so one that has been made can seem unstable, most of all where that element is among its competing phases.", "r²SCAN can give a metal moments that are too large, or that the real one lacks, and can choose the wrong order."], "structure": {"cell": {"a": 9.367, "b": 4.312, "c": 5.673, "beta": 126.95}, "sites": [["Ti", "4i", 0.316, 0, 0.6794], ["Ti", "4i", 0.3435, 0, 0.1954], ["V", "2a", 0, 0, 0], ["Fe", "2c", 0, 0, 0.5]], "relaxed_in": "r²SCAN", "starting_structure": "a guess, made by putting other elements into a known structure and scaling its cell"}, "values": {"plasma_frequency_eV": 2.79, "rms_fermi_velocity_1e5_m_per_s": 2.4, "resistivity_times_mean_free_path_1e-16_ohm_m2": 16.2, "lowest_plasma_frequency_eV": 2.21, "highest_plasma_frequency_eV": 3.24, "resistivity_times_mean_free_path_along_best_axis_1e-16_ohm_m2": 11.9, "resistivity_times_mean_free_path_along_worst_axis_1e-16_ohm_m2": 25.5}, "ground_state": {"method": "r²SCAN", "program": "dft", "energy_above_hull_meV_per_atom": 77, "magnetic_order": "antiferromagnetic"}, "notes_on_the_results": {"notes": ["The plasma frequency is 3.24 eV at 3° from c, 2.84 along b and 2.21 at 3° from the normal to the bc plane, with a root mean square of 2.79. On their own k-mesh, these sums have 0.79 states per eV and atom at the Fermi level.", "The resistivity times λ is 11.9 × 10⁻¹⁶ Ω m² along c, 16.3 along b and 25.5 normal to the bc plane, with a harmonic mean of 16.2."]}, "run_times": {"this_property": ["r²SCAN single point with band energies, 6 runs (12 atoms, 540 k-points, spin-polarised): from 37 s (bands at 409 k-points) to 59 s (bands at 320 k-points) on 16 vCPUs (AMD EPYC), summing to 5.1 min.", "BoltzTraP2, band interpolation and Boltzmann transport, 3 runs (12 atoms): from 8 s (20 bands, 320 irreducible k-points) to 9 s (20 bands, 818 irreducible k-points) on 4 vCPUs (Intel Xeon), summing to 26 s.", "Together these used 83 vCPU-minutes."]}}